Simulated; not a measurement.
{"formula": "Mg2Cd3TeS4", "space_group": "I-4m2", "property": "point defect", "of": {"defect": "Cd on Mg's site"}, "method": {"name": "HSE06 supercell at one k-point, with the atoms held where r²SCAN+rVV10 left them after a search in PBEsol, and corrected for its size", "program": "VASP 6.6.1, with our DFT code for the band gap and the permittivities, and pydefect 0.10.1 for the correction"}, "notes": ["Charges from +2 to −2 were calculated, in a supercell of 90 atoms whose images lie 12.6 Å apart. There, at one mean-value k-point, away from Γ, VASP relaxed 17 defect structures with PBEsol, and then, with r²SCAN+rVV10, the best at each charge that the defect held. A relaxation stops, often at its first step in the second functional, once it is predicted to gain under 4 meV more in the first or 8 meV in the second, and that gain is counted. One that runs out of steps may have up to 50 meV left. The size correction (after Kumagai and Oba) uses a static permittivity of 8.2 to 8.3 by axis.", "An electron that might trap itself beside it wasn't sought. Only the nearest neighbours are listed, so longer bonds may be left out.", "The remaining notes are on the crystal's structure and ground state.", "The gap in r²SCAN+rVV10 is typically 20 to 30% too narrow, by our tests."], "values": {"host_band_gap_eV": 1.77, "stable_charges": [0], "transition_levels": []}, "structure": {"cell": {"a": 4.211, "c": 28.906}, "sites": [["Mg", "4e", 0, 0, 0.4066], ["Cd", "2a", 0, 0, 0], ["Cd", "4e", 0, 0, 0.1875], ["Te", "2c", 0, 0.5, 0.25], ["S", "4f", 0, 0.5, 0.0495], ["S", "4f", 0, 0.5, 0.6375]], "relaxed_in": "r²SCAN+rVV10", "starting_structure": "a calculated one, made by putting other elements into a structure from the Materials Project or the Crystallography Open Database and relaxing it with the learned potential PET-OMat"}, "ground_state": {"method": "r²SCAN+rVV10", "program": "our DFT code", "energy_above_hull_meV_per_atom": 51, "magnetic_order": "none"}, "notes_on_the_results": {"notes": ["VASP then ran HSE06 on one of the defect's structures and on the perfect cell, with the atoms held. Those are the states that were stable in r²SCAN or might become so, and the hybrid hasn't tested any other charge. The valence-band top is the perfect cell's highest level, moved by r²SCAN's step from its k-point to the true top, and the gap of 1.8 eV is HSE06's by our DFT code. These values leave out spin–orbit coupling, which narrows the ground state's gap by 0.09 eV.", "The defect is neutral at every Fermi level, with no level found in the gap. No positive state was found to be stable in the gap. No negative state was found to be stable in the gap.", "Counting from the valence-band top, the study from r²SCAN+rVV10's energies, in the same gap, has no level in the gap.", "At a charge of 0, it has 4 S at 2.56 Å, where Mg had 4 S at 2.46 Å."], "on_the_method": {"known_error": "This sort of defect wasn't checked systematically, but donors' levels deeper than 0.1 eV were 0.3 eV from measured ones on average, and anion vacancies' 0.5 eV."}}, "run_times": {"this_property": ["Our DFT code, r²SCAN single point, 2 runs (10 atoms): 8 s (49 k-points) and 33 s (243 k-points) on 4 vCPUs (Intel Xeon).", "Our DFT code, r²SCAN single point with band energies, 2 runs (10 atoms, 49 k-points): 5 s (bands at 8 k-points) and 15 s (bands at 34 k-points) on 4 vCPUs (AMD EPYC).", "Our DFT code, HSE06 single point with band energies (10 atoms, 81 k-points, bands at 1 k-point): 97 s on 16 vCPUs (AMD EPYC).", "Our DFT code, r²SCAN single point with band energies (10 atoms, 81 k-points, bands at 4 k-points): 11 s on 4 vCPUs (AMD EPYC).", "Our DFT code, r²SCAN DFPT Γ-point phonons, permittivity and Born charges with their ground state (10 atoms, 81 k-points, 200-point k-mesh for the density and further k-points of its own for the field's response): 67 s on 16 vCPUs (AMD EPYC).", "pydefect, finite-size charge corrections, 15 runs: 2 to 3 s each on 4 vCPUs (AMD EPYC), summing to 38 s.", "Its runs, timed or not, include those on the perfect crystal, and the semilocal search for the defect's structures."]}}